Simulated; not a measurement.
{"formula": "ScZr2Ru", "space_group": "Imm2", "property": "orbital make-up of the electronic states", "method": {"name": "r²SCAN, with Löwdin's projections of the states", "program": "our DFT code", "known_error": "In our tests on 61 crystals, our DFT code and VASP agreed within 0.05 eV on a centre and 1 point on a share nine times in ten, but another choice of orbitals often changes a share by 10 to 60% of itself, and typically moves a centre by 0.1 eV, or by 0.3 for an early metal's d and 0.7 for a metal's p."}, "notes": ["Our DFT code projects the states on free atoms' orbitals, made orthogonal by Löwdin's method, and our own script averages over energy, so counts and shares are approximate.", "A shell's centre is the mean energy of the middle 80% of its filled states, over all its element's atoms, and its marks are the means around their 10% and 90% points. Its count includes its share of the bonds, so a formally empty shell has one too.", "Energies are from the Fermi level, and states are counted down to −12 eV, or −17 for Sc 3d and Zr 4d. A shell may have gaps between its marks, so its centre is a mean and needn't be a level. Weight in a distant band can pull a mark far out, and the centre too.", "Densities of states are of both spins, and are converged to about 5%, except beside narrow peaks and in dips. Those at the Fermi level are averaged over about 0.1 eV, so beside a steep edge they take in its tail.", "The rest of the states lies in shells that aren't named, such as most elements' outer s, or in no orbital, as between the atoms. Most metals' empty p shells aren't projected on, so their neighbours' counts and shares take in part of that weight.", "The d shell of Sc is wide enough to take in part of the neighbours' states, so its weight in the filled states and at the Fermi level can be too high."], "values": {"filled_shells": {"Sc 3d": {"electrons_per_atom": 1.9, "centre_eV": -1.64, "lower_mark_eV": -3.3, "upper_mark_eV": -0.4}, "Zr 4d": {"electrons_per_atom": 3.0, "centre_eV": -1.88, "lower_mark_eV": -3.5, "upper_mark_eV": -0.5}, "Ru 4d": {"electrons_per_atom": 7.4, "centre_eV": -2.6, "lower_mark_eV": -3.6, "upper_mark_eV": -1.5}}, "states_at_the_fermi_level_per_eV_per_atom": 0.64, "mean_states_per_eV_per_atom_in_ranges_from_the_fermi_level": {"−1.5 to 0 eV": 0.82, "−0.3 to 0 eV": 0.55, "0 to 0.3 eV": 0.87, "0 to 1.5 eV": 1.14}, "shares_at_the_fermi_level_percent": {"Zr 4d": 55, "Sc 3d": 21, "Ru 4d": 8, "the rest": 16}, "states_at_the_fermi_level_per_eV_per_atom_of_its_element": {"Sc 3d": 0.54, "Zr 4d": 0.7, "Ru 4d": 0.21}}, "structure": {"cell": {"a": 3.324, "b": 4.861, "c": 9.993}, "sites": [["Sc", "2a", 0, 0, 0], ["Zr", "2a", 0, 0, 0.4261], ["Zr", "2b", 0, 0.5, 0.2118], ["Ru", "2b", 0, 0.5, 0.7154]], "relaxed_in": "r²SCAN", "starting_structure": "a calculated one from the Alexandria database"}, "ground_state": {"method": "r²SCAN", "program": "our DFT code", "energy_above_hull_meV_per_atom": 37, "magnetic_order": "none"}, "notes_on_the_results": {"notes": ["Within 1.5 eV of the Fermi level the density of states, per eV and atom and averaged over about 0.1 eV, is highest (1.73) at +1.25 eV. Within 1.5 eV of the Fermi level it is lowest (0.55) at −0.15 eV."]}, "run_times": {"this_property": ["Our DFT code, r²SCAN single point with density of states (4 atoms, 11×11×11 k-mesh, 21×21×21 k-mesh for the density of states): 23 s on 16 vCPUs (AMD EPYC)."]}}